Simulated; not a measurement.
{"material": "amorphous Sc₀.₆Ge₀.₄O₁.₇ on 4H-SiC", "family": "amorphous insulators on GaN and silicon carbide", "design": {"channel": "4H-SiC", "host": "Sc", "guest": "Ge", "share": 0.4, "nitrogen": 0}, "what": "band alignment of amorphous Sc₀.₆Ge₀.₄O₁.₇ on 4H-SiC(0001)", "method": "The line-up is the mean of 10 stacks in r²SCAN, and the insulator's edges are the median of 6 vibrating cells in dielectric-dependent PBE0. All were quenched with the learned potential PET-MAD. The channel's edges are HSE06's, with spin–orbit coupling. The code is our DFT code, but for the channel's lattice and spin–orbit shift and the permittivity, which are VASP's. The interfaces are abrupt, with no interlayer. A stack has a gap if r²SCAN gives it over 0.3 eV at its one k-point. The others are averaged in, and the barriers are unsound if they are the majority. The optical permittivity is from r²SCAN in VASP.", "check_against_measurements": {"summary": "Barriers for holes were compared with 18 photoemission values from three groups, mostly of simple oxides on GaN. A change of insulator within one group's values was 0.63 eV off, against 1.03 eV for predicting no change, but among the metal oxides alone it was hardly better than predicting no change. Barriers for electrons failed the same check (1.6 eV off, no better than no change), and oxynitrides, the interface's own dipole and the other properties are unchecked.", "properties": {"barrier for holes": {"bar": "missed, with an error in a change of 0.63 eV, where 0.5 was allowed and predicting no change gives 1.03", "least_change_taken_as_resolved": "0.65 eV"}}, "failed": {"barrier for electrons": "an error in a change of 1.63 eV, against a bar of 0.50 and 1.60 for predicting no change"}}, "known_limit": "Against 12 measured cases on GaN and SiC, ten of this method's conduction edges were within about 0.8 eV, as often high as low. MgO's was about 3 eV too low, and that of an oxide of Al and Ti 1.5 eV too high. So a change in the barrier for electrons between insulators was no better than predicting none.", "caveats": ["By our own rule, a cell is partly crystallised if its cations' strongest Bragg peak is over half a perfect crystal's. Glassy ones have 0.15 to 0.4 of it, and some lie between.", "The hybrid's gaps of these glasses can miss those of real films by about 2 eV either way. Silica's is 9.9 eV against a measured 8.9 (Afanas'ev and Stesmans, 2000), and MgO's barriers on GaN are 2.3 eV for holes and 0.1 for electrons, against a measured 1.2 and 2.8 (Supardan and colleagues, 2019)."], "percent_of_stacks_with_a_gap": 70.0, "channel_gap_ev": 3.137, "values": {"electron_barrier_ev": 0.598, "hole_barrier_ev": 2.313, "insulator_gap_ev": 6.048, "density_g_cm3": 3.811, "optical_permittivity": 3.462}, "standard_errors_of_sampling": {"electron_barrier_ev": 0.175, "hole_barrier_ev": 0.173, "insulator_gap_ev": 0.067, "density_g_cm3": 0.039, "optical_permittivity": 0.027}, "partly_crystallised_but_counted_with_the_rest": {"stacks": "0 of 10", "cells_of_the_glass": "0 of 6"}, "definitions": "The barrier for holes is the channel's valence edge less the insulator's, and that for electrons is the insulator's conduction edge less the channel's. By our own rule, the glass's valence edge passes over one filled level for every 20 anions, which in oxides usually puts it 0.2 to 0.7 eV under the highest, and with nitrogen can put it further. Its conduction edge passes over up to as many empty levels that are spread over fewer than ten atoms.", "run_times": ["r²SCAN and HSE06 on the channel's crystal in our DFT code (8 atoms): 8 s on 16 vCPUs (Intel Xeon).", "melt, quench and vibrations of the glass with PET-MAD, 6 runs (108 atoms): 960 to 2,098 s each on 4 vCPUs (AMD EPYC, Intel Xeon).", "r²SCAN relaxation of the glass in our DFT code, 6 runs (108 atoms): 182 to 1,294 s each on 16 vCPUs (Intel Xeon).", "levels of the glass in our DFT code, once with HSE06 and twice with dielectric-dependent PBE0, 6 runs (108 atoms): 480 to 925 s each on 16 vCPUs (Intel Xeon).", "melt and quench of the insulator on the channel with PET-MAD, 10 runs (288 atoms): 1,098 to 3,209 s each on 16 vCPUs (AMD EPYC).", "r²SCAN relaxation of the stack in our DFT code, 10 runs (384 atoms): 217 to 687 s each on 16 vCPUs (Intel Xeon)."]}